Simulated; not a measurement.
{"formula": "Sr3Mn4Ge4", "space_group": "I-43m", "property": "orbital make-up of the electronic states", "method": {"name": "r²SCAN, with Löwdin's projections of the states", "program": "our DFT code", "known_error": "In our tests on 61 crystals, our DFT code and VASP agreed within 0.05 eV on a centre and 1 point on a share nine times in ten, but another choice of orbitals often changes a share by 10 to 60% of itself, and typically moves a centre by 0.1 eV, or by 0.3 for an early metal's d and 0.7 for a metal's p."}, "notes": ["Our DFT code projects the states on free atoms' orbitals, made orthogonal by Löwdin's method, and our own script averages over energy, so counts and shares are approximate.", "A shell's centre is the mean energy of the middle 80% of its filled states, over all its element's atoms, and its marks are the means around their 10% and 90% points. Its count includes its share of the bonds, so a formally empty shell has one too.", "Energies are from the Fermi level, and states are counted down to −12 eV, or −17 for Ge 4s and Ge 4p. A shell may have gaps between its marks, so its centre is a mean and needn't be a level. Weight in a distant band can pull a mark far out, and the centre too.", "Densities of states are of both spins, and are converged to about 5%, except beside narrow peaks and in dips. Those at the Fermi level are averaged over about 0.1 eV, so beside a steep edge they take in its tail.", "The rest of the states lies in shells that aren't named, such as most elements' outer s, or in no orbital, as between the atoms. Most metals' empty p shells aren't projected on, so their neighbours' counts and shares take in part of that weight.", "The empty d shell of Sr is projected on for the shares, and not for the counts.", "The d shell of Sr is wide enough to take in part of the neighbours' states, so its weight at the Fermi level can be too high.", "The remaining notes are on the crystal's structure and ground state.", "r²SCAN can give a metal moments that are too large, or that the real one lacks, and can choose the wrong order.", "r²SCAN's large moments on Mn made several metals' volumes over 5% too large in our tests."], "caution": "The crystal's structure or ground state is in some doubt; see the notes after the results.", "structure": {"cell": {"a": 7.926}, "sites": [["Sr", "6b", 0, 0.5, 0.5], ["Mn", "8c", 0.1282, 0.1282, 0.1282], ["Ge", "8c", 0.3119, 0.3119, 0.3119]], "relaxed_in": "r²SCAN", "starting_structure": "a calculated one from the Alexandria database"}, "values": {"filled_shells": {"Mn 3d": {"electrons_per_atom": 5.6, "centre_eV": -3.06, "lower_mark_eV": -4.1, "upper_mark_eV": -1.1}, "Ge 4s": {"electrons_per_atom": 1.6, "centre_eV": -8.45, "lower_mark_eV": -9.3, "upper_mark_eV": -5.3}, "Ge 4p": {"electrons_per_atom": 3.9, "centre_eV": -2.14, "lower_mark_eV": -4.2, "upper_mark_eV": -0.5}}, "states_at_the_fermi_level_per_eV_per_atom": 0.15, "mean_states_per_eV_per_atom_in_ranges_from_the_fermi_level": {"−1.5 to 0 eV": 0.63, "−0.3 to 0 eV": 0.53, "0 to 0.3 eV": 0.22, "0 to 1.5 eV": 0.55}, "shares_at_the_fermi_level_percent": {"Ge 4p": 40, "Mn 3d": 38, "Sr 4d": 14, "Ge 4s": 2, "the rest": 7}, "states_at_the_fermi_level_per_eV_per_atom_of_its_element": {"Sr 4d": 0.074, "Mn 3d": 0.16, "Ge 4s": 0.009, "Ge 4p": 0.16}}, "ground_state": {"method": "r²SCAN", "program": "our DFT code", "energy_above_hull_meV_per_atom": 80, "magnetic_order": "antiferromagnetic"}, "notes_on_the_results": {"notes": ["Within 1.5 eV of the Fermi level the density of states, per eV and atom and averaged over about 0.1 eV, is highest (1.31) at the upper end of that range. Within 1.5 eV of the Fermi level it is lowest (0.13) at +0.05 eV.", "The remaining notes are on the crystal's structure and ground state.", "In its magnetic order, a distortion strains the crystal by up to 0.8%, which is averaged out in the structure that is given."]}, "run_times": {"this_property": ["Our DFT code, r²SCAN single point with density of states, 2 runs (22 atoms, 5×5×5 k-mesh, 9×9×9 k-mesh for the density of states, spin-polarised): 86 to 87 s each on 16 vCPUs (AMD EPYC).", "Of these, the runs added for the analysis of the shells (methods run: r²SCAN) used 23 vCPU-minutes.", "Of these, the runs added for the analysis of the Fermi level (methods run: r²SCAN) used 23 vCPU-minutes.", "A calculation may also rest on runs that weren't added for it."]}}